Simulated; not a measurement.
{"formula": "BaF2", "space_group": "Fm-3m", "property": "the electronic and static permittivities, Born charges and optical vibrations at Γ", "method": {"name": "the dielectric response, starting from the crystal as relaxed in PBE+D3", "program": "our DFT code", "run_in": "PBE+D3", "as_run": ["Our DFT code calculated the response to a field and the vibrations at Γ by perturbation theory in PBE+D3, for the relaxed crystal."], "by_quantity": ["birefringence: PBE+D3, of the electrons alone, at long wavelengths; in size", "refractive index: PBE+D3, of the electrons alone, at long wavelengths"], "in_general": "Perturbation theory gives the electronic permittivity and, except in most magnets, the Born charges. Where it can't take the ground state's functional, another stands in. Harmonic vibrations give the ions' part. Against measurements, r²SCAN's electronic permittivity was typically 5% off (HSE06's 2%), at worst 31% high or 66% low, and the top frequency 3%. Across 120 crystals, r²SCAN's static permittivity was typically 4% off below 20, and 21% above. Our DFT code gives the electrons' response and force constants. A repeat uses VASP. Our own scripts take slopes where runs give only forces or Berry phases, impose symmetry and sum rules, find the modes, and apply Gonze and Lee's formulas."}, "notes": ["Our DFT code calculated the response to a field and the vibrations at Γ by perturbation theory in PBE+D3, for the relaxed crystal."], "structure": {"cell": {"a": 6.207}, "sites": [["Ba", "4a", 0, 0, 0], ["F", "8c", 0.25, 0.25, 0.25]], "relaxed_in": "PBE+D3", "starting_structure": "a measured one from the Crystallography Open Database"}, "values": {"electronic_permittivity": 2.36, "static_permittivity": 8.6, "refractive_index": 1.536, "birefringence": 0, "lowest_optical_vibration_at_Γ_in_cm⁻¹": 173, "highest_vibration_at_Γ_without_the_longitudinal_shift_in_cm⁻¹": 237, "highest_vibration_at_Γ_with_the_longitudinal_shift_in_cm⁻¹": 330}, "notes_on_the_results": {"notes": ["Electronic permittivity ε∞, with the ions held: 2.36. Well below the gap and above the vibrations, the mean gives a refractive index of 1.536.", "Born charges in e, as means over directions: Ba +2.60, F −1.30.", "Static permittivity, with the ions free and the cell held: 8.62. The ions' part comes from the vibration at 173 cm⁻¹, whose kinetic energy is 78% F and 22% Ba.", "Optical vibrations at Γ, without the longitudinal shift, in cm⁻¹: 173* (×3), 237 (×3). Those marked * are infrared-active. The lowest one's kinetic energy is 78% F and 22% Ba, and the highest one's 100% F. With the field that a long polar wave brings, the highest frequency in any direction is 330 cm⁻¹, and that vibration's kinetic energy is 78% F and 22% Ba."]}, "run_times": {"this_calculation": ["Our DFT code, PBE+D3 DFPT Γ-point phonons, permittivity and Born charges with their ground state (3 atoms, 6×6×6 k-mesh): 20 s on 4 vCPUs (Intel Xeon)."]}}